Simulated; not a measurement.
{"formula": "Ag2Ga4Al", "space_group": "R-3m", "property": "plasma frequency and Fermi velocity", "method": {"name": "r²SCAN", "program": "The DFT code and BoltzTraP2 26.3.1", "known_error": "In our tests on 28 metals, its plasma frequencies missed the measured ones by 13% in the median and were mostly too high, most of all in the magnets Fe and FeSn, at 1.7 and 2.6 times the measured."}, "notes": ["BoltzTraP2 interpolated the bands from 3813 irreducible k-points. The sums over the Fermi surface are at 300 K, without spin–orbit coupling. The plasma frequency is Drude's, unscreened. All electrons are taken to have one mean free path λ, which isn't calculated. Correlations that make electrons heavier are left out."], "values": {"plasma_frequency_eV": 7.57, "rms_fermi_velocity_1e5_m_per_s": 11.9, "resistivity_times_mean_free_path_1e-16_ohm_m2": 10.8, "lowest_plasma_frequency_eV": 5.49, "highest_plasma_frequency_eV": 8.42, "resistivity_times_mean_free_path_along_best_axis_1e-16_ohm_m2": 9.04, "resistivity_times_mean_free_path_along_worst_axis_1e-16_ohm_m2": 17.9}, "structure": {"cell": {"a": 3.078, "c": 44.198}, "sites": [["Ag", "6c", 0, 0, 0.239], ["Ga", "6c", 0, 0, 0.1434], ["Ga", "6c", 0, 0, 0.3797], ["Al", "3a", 0, 0, 0]], "relaxed_in": "r²SCAN", "starting_structure": "a calculated one from the Alexandria database"}, "ground_state": {"method": "r²SCAN", "program": "dft", "energy_above_hull_meV_per_atom": 97, "magnetic_order": "none"}, "notes_on_the_results": {"notes": ["The plasma frequency is 8.42 eV in the ab plane and 5.49 along c, with a root mean square of 7.57. On their own k-mesh, these sums have 0.27 states per eV and atom at the Fermi level.", "The resistivity times λ is 9.04 × 10⁻¹⁶ Ω m² in the ab plane and 17.9 along c, with a harmonic mean of 10.8."]}, "run_times": {"this_property": ["r²SCAN single point with band energies, 2 runs (7 atoms, 400 k-points): 10 s (bands at 72 k-points) and 17 s (bands at 196 k-points) on 4 vCPUs (AMD EPYC).", "r²SCAN single point with band energies, 9 runs (7 atoms, 400 k-points): from 9 s (bands at 320 k-points) to 21 s (bands at 1,260 k-points) on 16 vCPUs (AMD EPYC), summing to 2.2 min.", "BoltzTraP2, band interpolation and Boltzmann transport, 4 runs (7 atoms): from 16 s (6 bands, 72 irreducible k-points) to 33 s (7 bands, 1,260 irreducible k-points) on 4 vCPUs (AMD EPYC), summing to 87 s.", "BoltzTraP2, band interpolation and Boltzmann transport (7 atoms, 7 bands, 3,813 irreducible k-points): 67 s on 32 vCPUs (AMD EPYC).", "Together these used 79 vCPU-minutes."]}}